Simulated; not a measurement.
{"formula": "ScNiCu2", "space_group": "I-4m2", "property": "electric field gradients and quadrupole couplings", "method": {"name": "r²SCAN", "program": "our DFT code", "known_error": "In our tests on 74 crystals, 83 quadrupole couplings of various elements lay typically 10% from the measured ones, and within 25% four times in five, though small ones can be far off."}, "notes": ["The gradients are for atoms at rest. Vzz is the tensor's principal value of largest size. A coupling is the size of eQVzz/h, for the isotope's tabulated quadrupole moment Q (Stone, IAEA, INDC(NDS)-0833, 2021). A site's number counts its element's sites in the structure's order.", "The gradient at Ni is less sure than the known error says. In our repeats of gradients over 0.3 × 10²¹ V/m² that passed our other checks, our DFT code's and VASP's sizes differed by over a quarter at 17 of 48 sites of Ni and 12 of 44 of Ir, against 4% of all others."], "caution": "Some of these results are doubtful; see the notes after them.", "structure": {"cell": {"a": 3.737, "c": 7.596}, "sites": [["Sc", "2a", 0, 0, 0], ["Ni", "2c", 0, 0.5, 0.25], ["Cu", "2b", 0, 0, 0.5], ["Cu", "2d", 0, 0.5, 0.75]], "relaxed_in": "r²SCAN", "starting_structure": "a calculated one from the Alexandria database"}, "values": {"sites": {"Sc": {"Vzz_1e21_V_per_m2": 0.07, "asymmetry": 0.0, "isotope": "45Sc", "quadrupole_coupling_size_MHz": 0.358, "highest_NQR_line_MHz": 0.077}, "Ni": {"Vzz_1e21_V_per_m2": -0.32, "asymmetry": 0.0, "isotope": "61Ni", "quadrupole_coupling_size_MHz": 1.24, "highest_NQR_line_MHz": 0.62}, "Cu1": {"Vzz_1e21_V_per_m2": -5.67, "asymmetry": 0.0, "Vzz_axis": "along c", "isotope": "63Cu", "quadrupole_coupling_size_MHz": 30.2, "highest_NQR_line_MHz": 15.1}, "Cu2": {"Vzz_1e21_V_per_m2": 0.91, "asymmetry": 0.0, "Vzz_axis": "along c", "isotope": "63Cu", "quadrupole_coupling_size_MHz": 4.86, "highest_NQR_line_MHz": 2.43}}}, "ground_state": {"method": "r²SCAN", "program": "our DFT code", "energy_above_hull_meV_per_atom": 88, "magnetic_order": "none"}, "notes_on_the_results": {"notes": ["By Löwdin's projections, Cu1's d orbitals hold 9.71 electrons, and dxy + dx²−y² − (dxz + dyz)/2 − dz² is −0.03, with z along the axis of Vzz; Cu2's d orbitals hold 9.70 electrons, and dxy + dx²−y² − (dxz + dyz)/2 − dz² is −0.01, with z along the axis of Vzz. These counts move charge from anions to cations, so they compare only between sites with like neighbours, and to about 0.03 electron. A positive imbalance makes Vzz more positive, but uneven p orbitals, which aren't counted, often outweigh it.", "At Sc and Ni, a coarser mesh of k-points may change the gradient by up to a quarter, or by 0.04 × 10²¹ V/m² where it is small.", "The remaining notes are on the crystal's structure and ground state.", "Another structure of this formula, one from Alexandria in space group I4/mmm, lies 30 meV per atom below the crystal."]}, "run_times": {"this_property": ["Our DFT code, r²SCAN single point with electric field gradients (4 atoms, 21,296 k-points): 22 s on 16 vCPUs (AMD EPYC).", "Our DFT code, r²SCAN single point with electric field gradients (4 atoms, 7,776 k-points): 47 s on 4 vCPUs (Intel Xeon).", "Our DFT code, r²SCAN single point (4 atoms, 3,888 k-points): 40 s on 4 vCPUs (Intel Xeon).", "Together these used 12 vCPU-minutes."]}}